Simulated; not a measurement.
{"formula": "BiAlBr6", "space_group": "P-1", "property": "lattice thermal conductivity", "of": {"temperature_K": 600}, "method": {"name": "the phonons' Boltzmann equation with three-phonon, four-phonon and isotope scattering, and wave-like tunnelling between branches, on forces from r²SCAN+rVV10", "program": "The DFT code, phono3py 4.13 and FourPhonon 1.3, with our own scripts for the force constants", "known_error": "In our tests near 300 K, some in PBEsol, crystals that were too anharmonic for this method or had imaginary modes came out at 0.3 to 4 times the measured value."}, "notes": ["An element's sites are numbered in the order in which the structure lists them.", "Wavevectors q are in the reciprocal axes of the conventional cell.", "The vibrations are calculated without spin–orbit coupling, which can shift them with such heavy atoms.", "The remaining notes are on the crystal's structure and ground state.", "Without spin–orbit coupling, the gap in r²SCAN+rVV10 of a compound of Pb, Bi or Po can be far wider than the real one, as it is in PbTe and Bi₂Te₃.", "With spin–orbit coupling a gap in r²SCAN+rVV10 is usually too narrow, so it needn't be nearer the real one than the gap without."], "caution": "Some of these results are doubtful; see the notes after them.", "values": {"conductivity_W_per_m_K": null}, "structure": {"cell": {"a": 7.604, "b": 7.715, "c": 9.662, "alpha": 103.99, "beta": 102.38, "gamma": 100.58}, "sites": [["Bi", "2i", 0.0196, 0.1968, 0.2075], ["Al", "2i", 0.2253, 0.3198, 0.6563], ["Br", "2i", 0.0869, 0.7588, 0.4597], ["Br", "2i", 0.2033, 0.9328, 0.0936], ["Br", "2i", 0.2102, 0.469, 0.1444], ["Br", "2i", 0.3194, 0.6314, 0.7926], ["Br", "2i", 0.3186, 0.1559, 0.8154], ["Br", "2i", 0.3672, 0.2589, 0.464]], "relaxed_in": "r²SCAN+rVV10", "starting_structure": "a measured one from the Crystallography Open Database"}, "ground_state": {"method": "r²SCAN+rVV10", "program": "dft", "energy_above_hull_meV_per_atom": 1, "magnetic_order": "none"}, "notes_on_the_results": {"notes": ["The conductivity isn't settled, since at 600 K the calculated widths of its phonons are on average 14.1% of their frequencies, and we trust this perturbation theory only up to 8%. Without four-phonon scattering, whose calculated rates are unsure once they are so high, the mean width would be 8.4%. The fitted force constants give no imaginary phonon.", "Much of the heat would pass by tunnelling between modes, which this method overestimates in a crystal of weakly bound layers, chains or molecules. The solution itself came to 0.23 W/(m K), as a mean over directions. That and the figures below may be far off, and count as no values. In our tests, crystals that were too anharmonic mostly came out at 0.4 to 0.9 times their measured conductivities, but CuI at 4 times. The force constants were fitted to the forces in 142 randomly displaced supercells, with Born charges found by perturbation theory with r²SCAN.", "By direction, the solution came to 0.18 W/(m K) along a, 0.24 along b and 0.26 along c, and its principal values are 0.17, 0.22 and 0.30. The lowest lies 7° from the normal to b and c. The lowest isn't settled, since much of it is tunnelling between modes, which this method overestimates across weakly bound layers or chains. The middle principal value, 0.22, may be too high, since 61% of it is tunnelling between modes, which this method overestimates across weakly bound chains or molecules.", "The heat capacity is 1.26 MJ/(m³ K). In displacements as large as classical thermal motion's, the cubic forces are 29% of the harmonic ones. The strongest bonds set that figure, which says little of a loosely held atom. Over all the modes, most of which carry little heat, the phonons' widths are on average 14.1% of their frequencies, and would be 8.4% without four-phonon scattering. Four-phonon collisions make 29% of the scattering of those that carry the heat.", "Half of the heat is carried by phonons below 17 cm⁻¹, and nine tenths below 84, in a spectrum that reaches 438 and whose widest gap runs from 217 to 370. Half is carried by free paths of over 3.9 nm, in modes that hold 0.73% of the heat capacity. Half is carried by phonons that are faster than 1.2 km/s, and half by those that live longer than 3.0 ps. These medians follow whichever modes still carry the heat, so more scattering can raise them.", "By frequency, in steps of 20 cm⁻¹ from zero, the shares of the heat are 60, 22, 5, 3, 2, 1, 1 and 2%, with 4% above 160. By branch, counted from the lowest at each wavevector, the first 6 carry 26, 29, 21, 3, 2 and 1%, and the other 42 together 19%.", "These are the 8 modes with the largest shares of the heat on this mesh of 441 wavevectors, each with its number of equivalent wavevectors, its frequency, speed and lifetime, and their joint share: branch 3 at q = (1/9, 0, 0), ×2, 10 cm⁻¹, 2.0 km/s, 9.8 ps, 2.5%; branch 3 at q = (0, 0, 1/7), ×2, 13 cm⁻¹, 2.5 km/s, 5.7 ps, 2.3%; branch 2 at q = (0, 0, 1/7), ×2, 7 cm⁻¹, 1.5 km/s, 17 ps, 2.3%; branch 3 at q = (0, 1/7, 0), ×2, 15 cm⁻¹, 2.1 km/s, 5.9 ps, 2.1%; branch 3 at q = (1/9, 0, −1/7), ×2, 14 cm⁻¹, 2.3 km/s, 5.4 ps, 1.9%; branch 1 at q = (1/9, 0, 0), ×2, 5 cm⁻¹, 1.1 km/s, 25 ps, 1.8%; branch 2 at q = (1/9, 0, 0), ×2, 5 cm⁻¹, 1.1 km/s, 22 ps, 1.8%; branch 2 at q = (0, 1/7, 0), ×2, 11 cm⁻¹, 1.6 km/s, 8.2 ps, 1.6%. The modes nearest Γ also stand for the longer waves that the mesh misses, so their shares, and those of the lowest frequencies, depend on the mesh. The four-phonon rates are sampled at random, so the lifetime and share of a mode that is scattered mostly that way can be far off.", "It would be 21% higher without four-phonon scattering, the same with one isotope of each element, and the same by relaxation times, which treat every collision as resisting the flow. Tunnelling between modes gives 59% of it, or 0.13 W/(m K), which is left out of the shares of the heat above. Our own correction for the longest sound waves, which phono3py's mesh samples poorly, gives 6% of the conductivity. In grains of 100 nm, whose walls scatter every phonon, it is 0.22 W/(m K), or 96% as much. That includes 0.13 W/(m K) of tunnelling, which was calculated again with the walls' scattering added to the modes' widths. Of the heat in those grains, tunnelling aside, half is carried below 18 cm⁻¹ and nine tenths below 92, and the lowest three branches carry 74%. Tunnelling isn't calculated again for the mean values without four-phonon scattering and with one isotope of each element, but is held at 0.13 W/(m K).", "By the fitted force constants, the lowest optical mode at Γ is 27 cm⁻¹, with 61% of its kinetic energy on Br (19% on Br3 and 14% on Br5) and 38% on Bi; and the lowest mode of the waves that double the cell, at q = (1/2, 0, 0), is 15 cm⁻¹, with 70% of its kinetic energy on Br (16% on Br5 and 16% on Br1) and 27% on Bi. Under 40 cm⁻¹ the fit can be off by tens of cm⁻¹, and can hide a weak instability. A mode can be low because its atoms are heavy, so these shares needn't show which atom is held most loosely.", "At 600 K its phonons are strongly damped. Heat then also shifts their frequencies, which is left out, and can change the value by a third or more.", "A separate calculation of its harmonic spectrum, by frozen waves, found no imaginary mode at its own wavevectors."]}, "run_times": {"this_property": ["Drawing of randomly displaced supercells: 2 s on 4 vCPUs (AMD EPYC).", "r²SCAN+rVV10 single point, 140 runs: from 6 s (80 atoms, 2 k-points) to 28 s (80 atoms, 4 k-points) on 16 vCPUs, summing to 28 min.", "r²SCAN+rVV10 single point, 6 runs (48 atoms, 2 k-points): 15 to 18 s each on 4 vCPUs (AMD EPYC), summing to 1.7 min.", "r²SCAN DFPT permittivity and Born charges with their ground state (16 atoms, 18 k-points, further k-points of its own for the field's response): 40 s on 16 vCPUs (AMD EPYC).", "phono3py and FourPhonon, phonon Boltzmann transport with three-phonon scattering and randomly sampled four-phonon processes, after a fit of force constants to given forces (16 atoms, 441 three-phonon q-points): 10 min on 16 vCPUs (AMD EPYC).", "Together these used 11 vCPU-hours."]}}